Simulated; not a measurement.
{"formula": "Hf2PSe2", "space_group": "R-3m", "property": "phonon-limited electrical resistivity", "method": {"name": "Harmonic phonons and their coupling to the electrons by linear response in r²SCAN, without spin–orbit coupling, and then the Boltzmann equation, whose result our own script scales to the converged plasma energy", "program": "dft", "known_error": "In our tests it gave 0.35 to 1.6 times the measured resistivities of 37 compounds, and typically 0.85 times."}, "notes": ["The mesh of phonons stands for a supercell 13 Å wide. The electrons' smearing of 0.4 eV, with which the phonons were calculated, can hide a weak charge-density wave. For the sums over the Fermi surface, the phonons and their coupling were interpolated onto a much denser mesh.", "The resistivity that is given without an axis is the inverse of the conductivity's mean over directions, the mean free path is a mean too, and the plasma energy a root mean square.", "The wire is a square one along the best of three directions at right angles, whose walls scatter every electron diffusely. Wires in other directions may differ: in our two tests on cubic metals, they gave up to 7% more in NiAl, and about twice as much in ReO₃.", "In our tests on 20 superconductors, λ in r²SCAN was typically 1.5 times the value inferred from experiment."], "caution": "Some of these results are doubtful; see the notes after them.", "values": {"resistivity_300K_microohm_cm": 51, "resistivity_by_axis_300K_microohm_cm": {"a": 36, "c": 450}, "resistivity_rise_300K_percent_per_K": 0.35, "resistivity_77K_microohm_cm": 9.8, "resistivity_of_8nm_wire_along_best_of_three_axes_300K_microohm_cm": 49, "current_weighted_mean_free_path_300K_nm": 4.8, "drude_lifetime_300K_fs": 6.6, "electronic_thermal_conductivity_by_wiedemann_franz_300K_W_per_m_K": 14, "plasma_energy_eV": 3.8, "plasma_energy_by_axis_eV": {"a": 4.6, "c": 1.1}, "root_mean_square_fermi_speed_1e6_m_per_s": 0.71, "states_of_both_spins_at_fermi_level_per_eV_per_atom": 0.25, "electron_phonon_coupling_lambda": 0.46, "transport_electron_phonon_coupling": 0.66, "phonon_energy_below_which_half_of_the_transport_coupling_lies_meV": 9.9, "phonon_energy_below_which_half_of_the_resistivity_at_77K_lies_meV": 9.8}, "structure": {"cell": {"a": 3.698, "c": 27.725}, "sites": [["Hf", "6c", 0, 0, 0.3875], ["P", "3a", 0, 0, 0], ["Se", "6c", 0, 0, 0.2217]], "relaxed_in": "r²SCAN+rVV10", "starting_structure": "a calculated one from the Alexandria database"}, "ground_state": {"method": "r²SCAN+rVV10", "program": "dft", "energy_above_hull_meV_per_atom": 14, "magnetic_order": "none"}, "notes_on_the_results": {"notes": ["The values aren't for the structure given, but for the one to which it relaxes again in r²SCAN without dispersion forces, where its volume is 3.5% larger and its cell's proportions change by 2%.", "In μΩ cm, the resistivity is 1207 times the transport coupling, λ_tr, over the square of the plasma energy in eV, times 0.97 for how fully 300 K excites the phonons, and times 0.96 for the rest: the current favours the states that scatter least, and the bands change within kT of the Fermi level. The rise with temperature and the value at 77 K are by Ziman's formula, which at 77 K lay 10 to 80% above the full Boltzmann equation in our tests.", "The mean free path isn't scaled to the converged plasma energy, and its convergence with the mesh for the Fermi surface wasn't checked. With an eighth of the points on the mesh for the Fermi surface, the resistivity comes out 3% lower, and changes by up to 3% along single directions, and the wire's differs by 2%. The full mesh's density of states is within 3% of the converged one. The phonons' own mesh wasn't refined. At q = (0, 0, 1.5) and q = (0.5, 0, 0.5) in the reciprocal axes of the cell that is given, where a distortion would double the primitive cell, the phonons are merely interpolated, so an instability there could be missed."]}, "run_times": {"this_property": ["r²SCAN single point (5 atoms, 100 k-points): 8 s on 4 vCPUs (Intel Xeon).", "r²SCAN relaxation (5 atoms, 432 k-points, 6 steps): 26 s on 4 vCPUs (Intel Xeon).", "r²SCAN relaxation (5 atoms, 784 k-points, 4 steps): 9 s on 16 vCPUs (Intel Xeon).", "r²SCAN DFPT electron–phonon coupling with its ground state, Boltzmann resistivity and Eliashberg equations (5 atoms, 432 k-points, 16-point q-mesh, 8,192-point fine k- and q-mesh): 11 min on 60 vCPUs (Intel Xeon).", "Together these used 11 vCPU-hours."]}}